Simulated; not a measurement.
{"formula": "MgBeS2", "space_group": "I-42d", "property": "lattice thermal conductivity", "of": {"temperature_K": 600}, "method": {"name": "the phonons' Boltzmann equation with three-phonon, four-phonon and isotope scattering, and wave-like tunnelling between branches, on forces from r²SCAN", "program": "The DFT code, phono3py 4.13 and FourPhonon 1.3, with our own scripts for the force constants", "known_error": "In our test of r²SCAN near 300 K on 44 crystals that are bonded in three dimensions, it lay typically 13% above single crystals' measured values and 50% above polycrystals', and one in ten was off by a factor of 2."}, "notes": ["Mg and Be are ordered here on sites with like surroundings, over which a real sample may mix them at random. The conductivity is the ordered model's. Scattering by disorder is left out, so the disordered alloy's may be several times lower, above all where it mixes unlike masses.", "The conductivity is a mean over directions, for the perfect lattice as it is at 0 K, whether or not that survives to this temperature.", "The force constants were fitted to the forces in 140 randomly displaced supercells, with Born charges found by perturbation theory with r²SCAN.", "The strongest bonds set the cubic forces' share, which says little of a loosely held atom.", "The carriers' medians are weighted by the heat that each mode carries, and that of the free path needn't be the product of the other two. These medians follow whichever modes still carry the heat, so more scattering can raise them.", "Branches are counted from the lowest at each wavevector.", "The phonons' mesh has 1,210 wavevectors, and a listed mode's share of the heat is that of all its equivalent wavevectors together. The modes nearest Γ also stand for the longer waves that the mesh misses, so their shares, and those of the lowest frequencies, depend on the mesh.", "Tunnelling between branches is in the conductivity, and is left out of the shares of the heat and of the medians.", "The grains' walls are taken to scatter every phonon. The values by axis within one grain have the bulk crystal's tunnelling.", "Wavevectors q are in the reciprocal axes of the conventional cell.", "The remaining notes are on the crystal's structure and ground state.", "The gap in r²SCAN is typically 20 to 30% too narrow, by our tests."], "structure": {"cell": {"a": 5.361, "c": 10.105}, "sites": [["Mg", "4a", 0, 0, 0], ["Be", "4b", 0, 0, 0.5], ["S", "8d", 0.2986, 0.25, 0.125]], "relaxed_in": "r²SCAN", "starting_structure": "a calculated one from the Alexandria database"}, "values": {"conductivity_W_per_m_K": 11, "conductivity_by_axis_W_per_m_K": {"a": 11, "b": 11, "c": 9.4}, "isotopically_pure_conductivity_W_per_m_K": 11, "conductivity_in_100_nm_grains_W_per_m_K": 7.0, "conductivity_by_axis_within_one_100_nm_grain_W_per_m_K": {"a": 7.4, "b": 7.4, "c": 6.3}, "frequency_below_which_heat_is_carried_in_100_nm_grains_cm-1": {"50%": 108, "90%": 261}, "percent_of_heat_by_the_lowest_three_branches_in_100_nm_grains": 62, "lattice_thermal_diffusivity_mm2_per_s": 4.9, "isochoric_heat_capacity_MJ_per_m3_K": 2.16, "heat_carriers": {"median_free_path_nm": 38, "median_speed_km_per_s": 3.8, "median_lifetime_ps": 8.9, "percent_of_heat_capacity_that_carries_half_the_heat": 1.6}, "frequency_below_which_heat_is_carried_cm-1": {"50%": 87, "90%": 234}, "percent_of_heat_by_frequency_cm-1": {"0 to 50": 23, "50 to 100": 37, "100 to 150": 16, "150 to 200": 8, "200 to 250": 8, "250 to 300": 5, "over 300": 3}, "percent_of_heat_by_branch": {"1": 27, "2": 24, "3": 23, "4": 2, "5": 4, "6": 3, "7 to 24": 18}, "modes_that_carry_the_most_heat": [{"branch": 3, "at": "q = (1/11, 0, 0)", "equivalent_wavevectors": 4, "frequency_cm-1": 41, "speed_km_per_s": 7.2, "lifetime_ps": 48, "percent_of_heat": 3.9}, {"branch": 1, "at": "q = (1/11, 0, 0)", "equivalent_wavevectors": 4, "frequency_cm-1": 22, "speed_km_per_s": 4.0, "lifetime_ps": 160, "percent_of_heat": 3.8}, {"branch": 3, "at": "q = (1/11, 0, 1/5)", "equivalent_wavevectors": 8, "frequency_cm-1": 65, "speed_km_per_s": 7.3, "lifetime_ps": 22, "percent_of_heat": 3.6}, {"branch": 2, "at": "q = (1/11, 0, 0)", "equivalent_wavevectors": 4, "frequency_cm-1": 27, "speed_km_per_s": 4.6, "lifetime_ps": 91, "percent_of_heat": 3.0}, {"branch": 3, "at": "q = (1/11, 1/11, 0)", "equivalent_wavevectors": 4, "frequency_cm-1": 59, "speed_km_per_s": 7.2, "lifetime_ps": 25, "percent_of_heat": 1.8}, {"branch": 3, "at": "q = (2/11, 1/11, 1/5)", "equivalent_wavevectors": 16, "frequency_cm-1": 108, "speed_km_per_s": 6.7, "lifetime_ps": 8.2, "percent_of_heat": 1.6}, {"branch": 3, "at": "q = (0, 0, 1/5)", "equivalent_wavevectors": 2, "frequency_cm-1": 42, "speed_km_per_s": 6.3, "lifetime_ps": 38, "percent_of_heat": 1.4}, {"branch": 1, "at": "q = (1/11, 0, 1/5)", "equivalent_wavevectors": 8, "frequency_cm-1": 26, "speed_km_per_s": 3.0, "lifetime_ps": 50, "percent_of_heat": 1.4}], "heat_capacity_weighted_anharmonic_linewidth_percent_of_frequency": 1.6, "cubic_forces_at_classical_thermal_displacements_percent_of_harmonic": 25, "four_phonon_percent_of_heat_carrying_phonons_scattering": 11, "tunnelling_percent_of_conductivity": 3}, "ground_state": {"method": "r²SCAN", "program": "dft", "energy_above_hull_meV_per_atom": 63, "magnetic_order": "none"}, "notes_on_the_results": {"notes": ["The conductivity would be 13% higher without four-phonon scattering, and 1% lower in the relaxation-time approximation.", "Our own correction for the longest sound waves, which phono3py's mesh samples poorly, gives 10% of the conductivity.", "Tunnelling isn't calculated again for the mean values without four-phonon scattering, with one isotope of each element and in grains, but is held at 0.32 W/(m K).", "By the fitted force constants, the lowest optical mode at Γ is 157 cm⁻¹, moving the atoms mostly perpendicular to c, with 58% of its kinetic energy on S and 40% on Mg; and the lowest mode of the waves that double the cell, at q = (1/2, 1/2, 0), is 104 cm⁻¹, with 56% of its kinetic energy on S and 42% on Mg.", "A separate calculation of its harmonic spectrum, by frozen waves, found no imaginary mode at its own wavevectors."]}, "run_times": {"this_property": ["Drawing of randomly displaced supercells: 1 s on 4 vCPUs (AMD EPYC).", "r²SCAN single point, 46 runs: from 7 s (24 atoms, 32 k-points) to 14 s (40 atoms, 24 k-points) on 16 vCPUs (AMD EPYC), summing to 6.7 min.", "r²SCAN single point, 98 runs: from 8 s (24 atoms, 12 k-points) to 25 s (40 atoms, 9 k-points) on 4 vCPUs (AMD EPYC), summing to 24 min.", "r²SCAN DFPT permittivity and Born charges with their ground state (8 atoms, 75 k-points, further k-points of its own for the field's response): 11 s on 4 vCPUs (AMD EPYC).", "phono3py and FourPhonon, phonon Boltzmann transport with three-phonon scattering and randomly sampled four-phonon processes, after a fit of force constants to given forces (8 atoms, 1,210 three-phonon q-points): 2.8 min on 16 vCPUs (Intel Xeon).", "Together these used 4.2 vCPU-hours."]}}